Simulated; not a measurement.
{"formula": "YbCoGa5", "space_group": "P4/mmm", "property": "orbital make-up of the electronic states", "method": {"name": "r²SCAN, with Löwdin's projections of the states", "program": "our DFT code", "known_error": "In our tests on 61 crystals, our DFT code and VASP agreed within 0.05 eV on a centre and 1 point on a share nine times in ten, but another choice of orbitals often changes a share by 10 to 60% of itself, and typically moves a centre by 0.1 eV, or by 0.3 for an early metal's d and 0.7 for a metal's p."}, "notes": ["Our DFT code projects the states on free atoms' orbitals, made orthogonal by Löwdin's method, and our own script averages over energy, so counts and shares are approximate.", "A shell's centre is the mean energy of the middle 80% of its filled states, over all its element's atoms, and its marks are the means around their 10% and 90% points. Its count includes its share of the bonds, so a formally empty shell has one too.", "Energies are from the Fermi level, and states are counted down to −12 eV, or −17 for Yb 5d, Ga 4s and Ga 4p. A shell may have gaps between its marks, so its centre is a mean and needn't be a level. Weight in a distant band can pull a mark far out, and the centre too.", "Densities of states are of both spins, and are converged to about 5%, except beside narrow peaks and in dips. Those at the Fermi level are averaged over about 0.1 eV, so beside a steep edge they take in its tail.", "The rest of the states lies in shells that aren't named, such as most elements' outer s, or in no orbital, as between the atoms. Most metals' empty p shells aren't projected on, so their neighbours' counts and shares take in part of that weight.", "The d shell of Yb is wide enough to take in part of the neighbours' states, so its weight in the filled states and at the Fermi level can be too high.", "These states are calculated without spin–orbit coupling, which would split Yb 4f.", "The remaining notes are on the crystal's structure and ground state.", "r²SCAN binds trivalent Yb too weakly, by about 0.6 eV for each Yb atom beyond its usual error, and divalent YbCl₂ by 0.4, in our tests against measurement. It also puts Yb's filled 4f levels too high, which narrows the gap of a compound of divalent Yb or closes it."], "structure": {"cell": {"a": 4.159, "c": 6.692}, "sites": [["Yb", "1a", 0, 0, 0], ["Co", "1b", 0, 0, 0.5], ["Ga", "1c", 0.5, 0.5, 0], ["Ga", "4i", 0, 0.5, 0.308]], "relaxed_in": "r²SCAN", "starting_structure": "a measured one from the Crystallography Open Database"}, "values": {"filled_shells": {"Yb 5d": {"electrons_per_atom": 2.6, "centre_eV": -3.62, "lower_mark_eV": -8.2, "upper_mark_eV": -0.7}, "Yb 4f": {"electrons_per_atom": 13.6, "centre_eV": -0.54, "lower_mark_eV": -0.7, "upper_mark_eV": -0.4}, "Co 3d": {"electrons_per_atom": 8.0, "centre_eV": -1.69, "lower_mark_eV": -3.3, "upper_mark_eV": -0.7}, "Ga 4s": {"electrons_per_atom": 1.0, "centre_eV": -6.41, "lower_mark_eV": -9.7, "upper_mark_eV": -2.8}, "Ga 4p": {"electrons_per_atom": 1.9, "centre_eV": -3.53, "lower_mark_eV": -8.3, "upper_mark_eV": -0.8}}, "states_at_the_fermi_level_per_eV_per_atom": 0.39, "mean_states_per_eV_per_atom_in_ranges_from_the_fermi_level": {"−1.5 to 0 eV": 1.94, "−0.3 to 0 eV": 0.56, "0 to 0.3 eV": 0.32, "0 to 1.5 eV": 0.36}, "shares_at_the_fermi_level_percent": {"Ga 4p": 32, "Yb 4f": 25, "Co 3d": 25, "Yb 5d": 11, "Ga 4s": 5, "the rest": 2}, "states_at_the_fermi_level_per_eV_per_atom_of_its_element": {"Yb 5d": 0.3, "Yb 4f": 0.68, "Co 3d": 0.67, "Ga 4s": 0.028, "Ga 4p": 0.18}}, "ground_state": {"method": "r²SCAN", "program": "our DFT code", "energy_above_hull_meV_per_atom": 0, "magnetic_order": "none"}, "notes_on_the_results": {"notes": ["Within 1.5 eV of the Fermi level the density of states, per eV and atom and averaged over about 0.1 eV, is highest (7.58) at −0.55 eV. It stays above half of that from −0.68 to −0.43 eV. Within 1.5 eV of the Fermi level it is lowest (0.27) at +0.45 eV.", "The remaining notes are on the crystal's structure and ground state.", "Spin–orbit coupling takes the ground state's density of states at the Fermi level from 0.39 to 0.50 per eV per atom."]}, "run_times": {"this_property": ["Our DFT code, r²SCAN single point with density of states (7 atoms, 486 k-points, 2,560-point k-mesh for the density of states): 34 s on 4 vCPUs (AMD EPYC)."]}}